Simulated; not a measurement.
{"formula": "RbScGeTe3", "space_group": "P2_1/m", "property": "effective masses", "method": {"name": "r²SCAN+rVV10 without spin–orbit coupling or phonons, as the bare bands' conductivity masses, averaged over each edge's carriers at 300 K", "program": "The DFT code and BoltzTraP2 26.3.1", "known_error": "In our tests against HSE06 with spin–orbit coupling, r²SCAN's mean masses were 8% off for the electrons of 12 semiconductors and 13% off for the holes of nine, which were mostly too light."}, "notes": ["A carrier's mass is the harmonic mean over directions.", "The distance to the next band is the least at one k-point, among the states within 0.1 eV of the edge.", "Spin–orbit coupling on its heavy atoms can change the masses markedly.", "Coordinates of k are in the reciprocal axes of the conventional cell.", "The remaining notes are on the crystal's structure and ground state.", "Without spin–orbit coupling, a narrow gap in r²SCAN+rVV10 of a compound of Sb, Te, Hg or Tl can be too wide as well as too narrow.", "With spin–orbit coupling a gap in r²SCAN+rVV10 is usually too narrow, so it needn't be nearer the real one than the gap without."], "caution": "Some of these results are doubtful; see the notes after them.", "structure": {"cell": {"a": 9.21, "b": 4.16, "c": 11.473, "beta": 111.98}, "sites": [["Rb", "2e", 0.2248, 0.25, 0.2762], ["Sc", "2e", 0.6287, 0.25, 0.1564], ["Ge", "2e", 0.1179, 0.25, 0.5509], ["Te", "2e", 0.1264, 0.25, 0.785], ["Te", "2e", 0.6081, 0.25, 0.8985], ["Te", "2e", 0.667, 0.25, 0.426]], "relaxed_in": "r²SCAN+rVV10", "starting_structure": "a calculated one from the Alexandria database"}, "values": {"electron_mass_mₑ": 0.37, "electron_masses_by_direction_mₑ": {"along b": 0.14, "at 4° from a": 1.8, "at 4° from the normal to the ab plane": 7.2}, "electron_density_of_states_mass_mₑ": 1.3, "effective_density_of_conduction_states_at_300_K_per_cm3": 3.9e+19, "conduction_bottom_at": "near k = (0.08, 0, 0.25)", "distance_to_the_next_conduction_band_eV": 0.24, "hole_mass_mₑ": 1.2, "hole_masses_by_direction_mₑ": {"along b": 0.8, "along [101]": 0.89, "at 14° from [10−1]": 49}, "hole_density_of_states_mass_mₑ": 3.2, "effective_density_of_valence_states_at_300_K_per_cm3": 1.4e+20, "valence_top_at": "near k = (0.46, 0.07, −0.46)", "distance_to_the_next_valence_band_eV": 0.0}, "ground_state": {"method": "r²SCAN+rVV10", "program": "dft", "energy_above_hull_meV_per_atom": 0, "magnetic_order": "none"}, "notes_on_the_results": {"notes": ["HSE06 puts the conduction bottom at zone-boundary point k = (0, 0, 0.5), so the electrons' masses may differ from these.", "With spin–orbit coupling the valence top is at Γ, so the holes' masses may differ from these."]}, "run_times": {"this_property": ["r²SCAN+rVV10 single point with band energies, 6 runs (12 atoms, 60 k-points): from 8 s (bands at 39 k-points) to 39 s (bands at 249 k-points) on 16 vCPUs (Intel Xeon), summing to 2.6 min.", "r²SCAN+rVV10 single point with band energies (12 atoms, 60 k-points, bands at 2 k-points): 12 s on 4 vCPUs (Intel Xeon).", "BoltzTraP2, band interpolation and Boltzmann transport (12 atoms, 4 bands, 637 irreducible k-points): 21 s on 4 vCPUs (AMD EPYC).", "Together these used 43 vCPU-minutes."]}}